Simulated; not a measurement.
{"formula": "Ca4PtAu", "space_group": "P4/mmm", "property": "relaxed structure and formation energy", "method": {"name": "r²SCAN", "program": "dft", "known_error": "On alloys and other crystals with few anions or none in our tests, it missed measured formation enthalpies by 0.05 eV per atom and volumes by 1.5% on average. Its competing phases and elements may have used any of our builds. Put on one zero, their energies agreed within 0.13 meV per atom in nine of ten, but about one magnetic run in fifty ended in another state."}, "notes": ["A learned potential took the relaxation's first steps, and DFT finished it. No distortion of lower symmetry was looked for, except any that an order of spins or orbitals brings, so the crystal may be unstable against one.", "The values with spin–orbit coupling rest on a further run, with no atom moved. All the others leave it out.", "The hull is built from a list of measured and predicted phases of these elements, in the same method. Most of those were relaxed by a learned potential and then loosely by DFT, which in a few left the potential's cell as it was.", "In our tests the cohesive energies of 22 transition metals missed by 0.4 eV per atom on average, and a compound carries its elements' errors in proportion.", "The states at the Fermi level are averaged over about 0.1 eV.", "The formation energy is relative to fcc Ca, fcc Pt and fcc Au.", "Our list of phases has no other structure of this formula, so none was compared."], "values": {"formation_energy_eV_per_atom": -0.697, "energy_above_hull_meV_per_atom": 46, "cohesive_energy_eV_per_atom": 3.6, "band_gap_eV": 0.0, "states_at_fermi_level_per_eV_per_atom": 0.41, "unenhanced_sommerfeld_coefficient_mJ_per_K2_per_mol_of_atoms": 0.97, "density_g_per_cm3": 5.21, "volume_Å3_per_atom": 29.35, "magnetic_order": "none", "formation_energy_with_spin_orbit_eV_per_atom": -0.693, "band_gap_with_spin_orbit_eV": 0.0, "states_at_fermi_level_with_spin_orbit_per_eV_per_atom": 0.43, "dimensions_of_bonding": 3, "is_polar": false, "nearest_neighbours_Å": {"Ca–Pt": 3.03, "Ca–Au": 3.09}, "neighbours": {"Ca": "2 Pt at 3.03 Å, 2 Au at 3.09 Å and 6 Ca (1 at 3.44, 4 at 3.52 and 1 at 3.65 Å)", "Pt": "8 Ca at 3.03 Å [cube]", "Au": "8 Ca at 3.09 Å [cube]"}, "lowest_mixture_of_other_formulas": [{"formula": "Ca7Pt3", "space_group": "Pnma", "share_of_atoms": 0.556, "formation_energy_eV_per_atom": -0.769, "structure_is_by_analogy": true}, {"formula": "Ca5Au3", "space_group": "I4/mcm", "share_of_atoms": 0.444, "formation_energy_eV_per_atom": -0.71, "structure_is_from": "the Materials Project"}], "energy_above_that_mixture_meV_per_atom": 46}, "structure": {"cell": {"a": 4.984, "c": 7.089}, "sites": [["Ca", "4i", 0, 0.5, 0.2423], ["Pt", "1a", 0, 0, 0], ["Au", "1d", 0.5, 0.5, 0.5]], "relaxed_in": "r²SCAN", "before_relaxation": {"source": "a calculated one from the Alexandria database", "space_group": "P4/mmm", "cell": {"a": 5.012, "c": 7.144}, "sites": [["Ca", "4i", 0, 0.5, 0.2413], ["Pt", "1a", 0, 0, 0], ["Au", "1d", 0.5, 0.5, 0.5]]}}, "notes_on_the_results": {"notes": ["No lower state came from starting with parallel spins."]}, "run_times": {"relaxation_and_ground_state": ["The learned potential PET-MAD, first guess at the structure, which DFT may not use (6 atoms): 9 s on 4 vCPUs (Intel Xeon).", "r²SCAN single point, 5 runs (6 atoms): from 5 s (245 k-points, light settings) to 14 s (64 k-points, spin-polarised) on 4 vCPUs (AMD EPYC), summing to 47 s.", "r²SCAN relaxation (6 atoms, 216 k-points, 4 steps): 12 s on 4 vCPUs (AMD EPYC).", "r²SCAN single point with band energies (6 atoms, 256 k-points, bands at 144 k-points): 14 s on 4 vCPUs (AMD EPYC).", "r²SCAN single point with density of states (6 atoms, 108 k-points, 864-point k-mesh for the density of states): 10 s on 4 vCPUs (AMD EPYC).", "r²SCAN+SOC single point with density of states (6 atoms, 108 k-points, 864-point k-mesh for the density of states): 13 s on 16 vCPUs (AMD EPYC).", "Together these used 9.6 vCPU-minutes."]}}